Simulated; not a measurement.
{"formula": "PbPaUS6", "space_group": "P-31c", "property": "magnetic ground state among collinear orders", "method": {"name": "r²SCAN+rVV10", "program": "dft", "known_error": "On compounds of Ce, Yb and the actinides in our tests, it told rightly whether a magnet has a net moment or is an antiferromagnet in 29 of 41, and gave moments to 30 of 43 that have no magnetic order. Its competing phases and elements may have used any of our builds. Put on one zero, their energies agreed within 0.13 meV per atom in nine of ten, but about one magnetic run in fifty ended in another state."}, "notes": ["The moments are spins alone, and a site's is that within a sphere whose radius is about 0.4 of its atom's shortest bond.", "The values with spin–orbit coupling rest on a further run, with no atom moved and the spins started along c. All the others leave it out. A small change in an actinide's spin doesn't show that the coupling matters little.", "Few compounds of Pa have been made, so a missing competing phase is likelier than usual.", "A partly filled 5f shell has several states in r²SCAN, and a calculation can end in one that is up to 0.1 eV per atom above the lowest, with another gap and another ranking of the magnetic orders.", "The moments on uranium are the spins alone, without the orbital moment, which opposes the spin and is usually as large or larger. The real moments on uranium, and their order, may be quite different, or they may vanish.", "r²SCAN puts the filled 5f levels of uranium too high and the empty ones too low, so the real gap may be much wider than r²SCAN's.", "With spin–orbit coupling a gap in r²SCAN+rVV10 is usually too narrow, so it needn't be nearer the real one than the gap without."], "caution": "Some of these results are doubtful; see the notes after them.", "values": {"magnetic_order": "antiferromagnetic", "kind_of_order_is_decided_in_this_method": false, "net_moment_μB_per_formula_unit": 0.0, "site_moments_μB": {"U": [1.18, -1.18], "S": [0.04, -0.04]}, "with_spin_orbit": {"sizes_of_spin_moments_μB": {"U": 1.06}}, "without_it_on_the_same_k_points": {"sizes_of_spin_moments_μB": {"U": 1.18}}, "list_of_orders": [{"order": "the ground state's order (spins opposed in none of the U–U pairs at 6.91 Å and all at 7.17 Å)", "energy_meV_per_magnetic_atom": -0.3}, {"order": "spins opposed in 2/3 of the U–U pairs at 6.91 Å and 1/3 at 7.17 Å", "energy_meV_per_magnetic_atom": -0.3}, {"order": "spins opposed in none of the U–U pairs at 6.91 Å and half at 7.17 Å", "energy_meV_per_magnetic_atom": -0.2}, {"order": "spins opposed in 2/3 of the U–U pairs at 6.91 Å and half at 7.17 Å", "energy_meV_per_magnetic_atom": -0.1}, {"order": "parallel spins", "energy_meV_per_magnetic_atom": 0}]}, "structure": {"cell": {"a": 6.911, "c": 11.924}, "sites": [["Pb", "2b", 0, 0, 0], ["Pa", "2c", "1/3", "2/3", 0.25], ["U", "2d", "2/3", "1/3", 0.25], ["S", "12i", 0.0028, 0.3648, 0.6306]], "relaxed_in": "r²SCAN+rVV10", "starting_structure": "a calculated one from the Alexandria database"}, "ground_state": {"method": "r²SCAN+rVV10", "program": "dft", "energy_above_hull_meV_per_atom": 63}, "notes_on_the_results": {"notes": ["By their coarse meshes of k-points, the list's energies can be several meV off.", "The lowest orders that were compared lie within 1 meV per magnetic atom of each other, so in this method the crystal would order only below about 10 K, if at all, unless other pairs of spins couple more strongly.", "The magnetic order is undecided, since the lowest states are too close to rank with confidence. One of them has a net moment of 1.0 μB per formula unit, and the values are for another. Spins are parallel out to 6.91 Å, and opposed in all of the U–U pairs at 7.17 Å and in all at 9.96 Å. The spins form alternating (001) layers, 6.0 Å apart. With its spins parallel, the net moment is 1.00 μB per formula unit, which counts the spin outside the spheres too.", "This is the lowest state found from seven collinear starts. The list's distances and energies, per U, are from rougher runs with fewer k-points, on the structure relaxed from parallel spins. With the full k-points, and relaxed only where that promised a gain, this state lies 0.3 meV per U below parallel spins. Relaxing this order promised next to no gain, so its structure is the one to which the parallel start relaxed. The gap depends on the order: in r²SCAN+rVV10 and on the same k-points, another state, with a net moment of 1.0 μB per formula unit, has a gap that is 0.05 eV narrower. The list leaves out further states, from +0.1 up."]}}